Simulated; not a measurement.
{"formula": "NaPO3NH3", "space_group": "P6_3", "property": "orbital make-up of the electronic states", "method": {"name": "r²SCAN, with Löwdin's projections of the states", "program": "our DFT code", "known_error": "In our tests on 61 crystals, our DFT code and VASP agreed within 0.05 eV on a centre and 1 point on a share nine times in ten, but another choice of orbitals often changes a share by 10 to 60% of itself, and typically moves a centre by 0.1 eV, or by 0.3 for an early metal's d and 0.7 for a metal's p."}, "notes": ["Our DFT code projects the states on free atoms' orbitals, made orthogonal by Löwdin's method, and our own script averages over energy, so counts and shares are approximate.", "A shell's centre is the mean energy of the middle 80% of its filled states, over all its element's atoms, and its marks are the means around their 10% and 90% points. Its count includes its share of the bonds, so a formally empty shell has one too.", "What a shell has below the lowest energy that is counted, as in the 2s bands of N, O and F, is left out, so its count can be short.", "Energies are from the valence-band top, and states are counted down to −12 eV. A shell may have gaps between its marks, so its centre is a mean and needn't be a level. Weight in a distant band can pull a mark far out, and the centre too.", "The shares of the highest filled and the lowest empty state are means over any states that are degenerate with them. Those within 0.3 eV can differ, since a flatter band nearby can outweigh that state.", "The remaining notes are on the crystal's structure and ground state.", "The gap in r²SCAN is typically 20 to 30% too narrow, by our tests."], "caution": "Some of these results are doubtful; see the notes after them.", "values": {"filled_shells": {"P 3p": {"electrons_per_atom": 1.2, "centre_eV": -4.69, "lower_mark_eV": -7.3, "upper_mark_eV": -2.3}, "O 2p": {"electrons_per_atom": 5.1, "centre_eV": -2.03, "lower_mark_eV": -5.2, "upper_mark_eV": -0.3}, "N 2p": {"electrons_per_atom": 4.3, "centre_eV": -6.1, "lower_mark_eV": -7.7, "upper_mark_eV": -1.6}, "H 1s": {"electrons_per_atom": 0.5, "centre_eV": -6.83, "lower_mark_eV": -7.6, "upper_mark_eV": -4.7}}, "shares_within_0.3_eV_of_the_valence_band_top_percent": {"O 2p": 95, "N 2p": 4, "the rest": 1}, "shares_within_0.3_eV_of_the_conduction_band_bottom_percent": {"H 1s": 11, "O 2p": 2, "P 3p": 1, "the rest": 86}, "shares_of_the_highest_filled_state_percent": {"O 2p": 96, "N 2p": 2, "H 1s": 1, "the rest": 2}, "shares_of_the_lowest_empty_state_percent": {"H 1s": 10, "O 2p": 1, "P 3p": 1, "the rest": 88}}, "structure": {"cell": {"a": 5.743, "c": 5.995}, "sites": [["Na", "2a", 0, 0, 0], ["P", "2b", "1/3", "2/3", 0.1901], ["O", "6c", 0.1495, 0.3739, 0.2485], ["N", "2b", "1/3", "2/3", 0.8923], ["H", "6c", 0.1549, 0.6473, 0.8314]], "relaxed_in": "r²SCAN", "starting_structure": "a calculated one from the Materials Project"}, "ground_state": {"method": "r²SCAN", "program": "our DFT code", "energy_above_hull_meV_per_atom": 0, "magnetic_order": "none"}, "notes_on_the_results": {"notes": ["The rest of the states lies in shells that aren't named, such as most elements' outer s, or in no orbital, as between the atoms. At the conduction-band bottom it is so large that the named shells are a poor description. Most metals' empty p shells aren't projected on, so their neighbours' counts and shares take in part of that weight."]}, "run_times": {"this_property": ["Our DFT code, r²SCAN single point with density of states (18 atoms, 5×5×5 k-mesh, 1,210-point k-mesh for the density of states): 12 s on 16 vCPUs (AMD EPYC)."]}}